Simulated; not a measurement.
{"property": "capture of carriers at a defect's level", "host": "wurtzite GaN", "formula": "GaN", "space_group": "P6_3mc", "defect": "F on a site of N next to Li on a site of Ga", "symbol": "F_N–Li_Ga", "level": "(+1/0)", "series": ["Capture at the levels of F_N–Li_Ga in wurtzite GaN", "Capture at the (+1/0) level of F_N in wurtzite GaN, alone and with a neighbouring defect", "Capture at the (+1/0) level of Li_Ga in wurtzite GaN, alone and with a neighbouring defect"], "method": "Every value is calculated by DFT, and not measured, in our plane-wave PAW DFT code. Each is under its method's name: the screened hybrid HSE06; DD-r²SCAN, which is r²SCAN with a share of 1/ε∞ = 0.184 of unscreened exact exchange; the middle-range hybrid HISS; or plain r²SCAN, whose gap is too narrow. The cell has 156 sites, on r²SCAN's lattice, with one mean-value k-point and smooth cutoffs centred on 510 eV (HSE06 and HISS) and 570 eV (DD-r²SCAN and r²SCAN). Each charge's start came from a search of many sites, shapes and spins in r²SCAN and HSE06, on an earlier build. HSE06 relaxed those starts. To find two states that a downhill path joins, one charge's structure is then given the other charge and relaxed. Each method relaxed both states at those spins, and followed each along the line through the minima, with closed shells kept unpolarised. Lower electronic states were searched for at both minima's structures, and not at the other points. The points take a looser SCF tolerance than the default, which moved a test's energy by under 0.2 meV. Where the carrier leaves its orbital on the defect, the difference of the two curves is extended as a straight line. Levels have Kumagai and Oba's correction (Phys. Rev. B 89, 195205), and count from that method's own band edges. The ions beyond the cell are added, as a second vibration that a point charge displaces, to the relaxation energies, Huang–Rhys factors, light, barriers and cross-sections. Cross-sections follow Alkauskas, Yan and Van de Walle (Phys. Rev. B 90, 075202), on each method's anharmonic curves. All take HSE06's electron–phonon coupling with the bands within 26 meV of the edge, uncorrected for the cell's charge, and a point charge's Sommerfeld factor at HSE06's harmonic mean mass. That analysis is by our own code. There is no spin–orbit coupling, dispersion term, vibrational entropy or narrowing of the gap by vibrations.", "lab_check": {"result": "This kind missed most of the marks that were set before it was compared with measurements. Only its levels passed. The figures are HSE06's, mostly for Si, Ge and GaN, and no gate oxide or silicon nitride was checked.", "levels": "Passed in HSE06 and DD-r²SCAN, and missed in the other two. 55 of 57 were found, and missed by 0.13 eV on average (10% of the gap), and by up to 0.67. DD-r²SCAN's missed by 0.13, HISS's by 0.18 and r²SCAN's by 0.28. Differences within a host missed by 0.14 eV, which is 90% of their mean size, though those over 0.2 eV had the right sign in 93% of pairs. The only three in oxides (Ga₂O₃ and ZnO) were all about 0.4 eV too shallow (34 to 71% of their depth). HSE06's gaps of GaN and AlN are 8% too narrow, and the other hybrids' 5 to 16% too wide. Oxides' gaps may be further off.", "relaxation_energies": "Missed. 20 were too large by 0.17 eV on average (53% of the measured mean), as an offset and not a factor, and the other hybrids' were larger still. In GaN about 0.07 eV of that comes from how the measured ones are defined. Changes within a host were good to 28%, and those over 0.1 eV had the right sign in 96% of pairs. Ten phonon energies were 37% too low, largely as they leave out the ions beyond the cell.", "light": "Missed. All 16 energies were too low, by 0.45 eV on average (17%; DD-r²SCAN's missed by 12% and HISS's by 11%) and by up to 1.3 in ZnO, though changes over 0.2 eV within a host all had the right sign. Ten widths in GaN were within 11% on average, but their order was unreliable.", "cross_sections": "Missed badly. 30 of 44 got a value. The 16 that release under three times their relaxation energy were off by a median factor of 10, and by up to 10⁵. The other 14 were off by a median factor of about 6,000, and by up to 10¹⁰ or more, nearly all too low, as were all 7 at attractive centres.", "barriers": "Missed. The cross-sections' own had a value for only 11, which missed by 0.02 eV on average, or as much as their size. Of the 16 classical barriers on the curves, 8 were under 0.1 eV, and the rest were 0.12 to 2.3 eV. So a high barrier or a small cross-section here doesn't show that the real capture is slow."}, "known_error": "A random sample, of 69 levels of 25 defects, was repeated in HSE06 in a cell about twice as large, at one k-point. In gaps over 2 eV the levels moved by 0.3% of the gap on average, the relaxation energies by 1.5% of their mean and the barriers by 5% of theirs. In narrower gaps those were 1.3%, 7% and 27%, the last mostly in a few cases. Cross-sections typically moved under twofold, but at worst by over 10⁵ (in Ge). By the later, fuller set of those repeats, about one in nine distances between the minima, and one in seven Huang–Rhys factors, moved by 10% or more. Searching 26 crossings in all coordinates changed their barriers by about 20% of their mean, and lowered 5 by over 0.1 eV. In a small cell, VASP's HSE06 repeated 172 sums of the two relaxation energies to 0.3% of their mean in the wider gaps, and to 0.5% in the narrower. In one more it ended in another electronic state, and was 55% higher. A barrier that rests on an extended curve is rough. Searching 61 defects again, with three times the random moves, found a lower state at 7 of their 183 stable charges (4%).", "definitions": "Q is the mass-weighted distance along the straight line from the higher charge's minimum (x = 0) to the lower's (x = 1). A charge's relaxation energy is its energy at the other's structure above its own minimum. Its phonon energy is from the cell's curvature along Q about that minimum, and its Huang–Rhys factor counts the phonons in its relaxation. A barrier on the curves is the least classical energy at which the two states meet, with the carrier at its band's edge. Tunnelling or a crossing off the line can make a real activation energy far lower, and a repulsive centre's field adds to it. Marcus's is (released − λ)²/4λ, for the mean relaxation energy λ, where the two are within twofold. A capture is inverted if it releases more than the final charge's relaxation energy. Light's energies are vertical ones, between the level and that band's edge. They're given where they lie in the gap and both charges keep the carrier on the defect, and don't show that it glows. A width is at half height, for a Gaussian. It takes one vibration along the line for all those in the cell, and so is narrower than they would give wherever soft and stiff ones both take part. A cross-section is for direct capture by many phonons alone, into one final structure, and is the coefficient over √(3kT/m), with the density-of-states mass. It leaves out capture through excited or hydrogen-like states, other vibrations, Auger capture and light, so a real one can be far larger. The carrier is taken to be in its band, though many oxides trap holes by themselves. A host's atom between the sites, with an empty site beside it, has sometimes just swung aside by about 1 Å, with its bonds whole. A small v is a vacancy.", "notes_with_values_in_HSE06_unless_they_name_another_method": ["Some of these results are doubtful; see the notes after them."], "band_gap_eV": {"HSE06": 3.21, "DD-r²SCAN": 3.69, "HISS": 4.06, "r²SCAN": 2.36}, "level_above_valence_band_eV": {"HSE06": 0.32, "DD-r²SCAN": 0.61, "HISS": 0.73, "r²SCAN": -0.06}, "distance_between_the_minima_u½Å": {"HSE06": 1.88, "DD-r²SCAN": 1.93, "HISS": 2.04, "r²SCAN": 0.99}, "longest_move_of_an_atom_Å": {"HSE06": 0.26, "DD-r²SCAN": 0.27, "HISS": 0.31, "r²SCAN": 0.12}, "part_of_each_relaxation_energy_from_ions_beyond_the_cell_eV": 0.14, "states": [{"charge": 1, "net_spin_μB": 1, "structure_in_HSE06": "One F lies on a 4-fold site of N, with 1 Li at 2.06 Å and 3 Ga at 2.12 to 2.26 Å. One Li lies on a 4-fold site of Ga, with 3 N at 1.92 to 2.37 Å and 1 F at 2.06 Å. Those two atoms are 2.06 Å apart.", "relaxation_is_a_rough_one_from_an_extended_curve_in": "HSE06, DD-r²SCAN and r²SCAN", "relaxation_energy_eV": {"HSE06": 0.57, "DD-r²SCAN": 0.66, "HISS": 0.83, "r²SCAN": 0.24}, "phonon_energy_meV": {"HSE06": 34, "DD-r²SCAN": 35, "HISS": 37, "r²SCAN": 24}, "Huang_Rhys_factor": {"HSE06": 14.0, "DD-r²SCAN": 16.0, "HISS": 20.0, "r²SCAN": 5.7}}, {"charge": 0, "net_spin_μB": 0, "structure_in_HSE06": "One F lies on a 4-fold site of N, with 3 Ga at 2.11 to 2.18 Å and 1 Li at 2.29 Å. One Li lies on a 4-fold site of Ga, with 3 N at 1.96 to 1.98 Å and 1 F at 2.29 Å. Those two atoms are 2.29 Å apart.", "relaxation_energy_eV": {"HSE06": 0.83, "DD-r²SCAN": 0.87, "HISS": 0.98, "r²SCAN": 0.35}, "phonon_energy_meV": {"HSE06": 44, "DD-r²SCAN": 44, "HISS": 45, "r²SCAN": 43}, "Huang_Rhys_factor": {"HSE06": 17.0, "DD-r²SCAN": 18.0, "HISS": 20.0, "r²SCAN": 6.3}}], "electron_capture": {"reaction": "F_N–Li_Ga(+1) + e⁻ → F_N–Li_Ga(0)", "centre": "attractive", "energy_released_eV": {"HSE06": 2.89, "DD-r²SCAN": 3.08, "HISS": 3.32, "r²SCAN": 2.43}, "barrier_rests_on_an_extended_curve_in": "r²SCAN", "barrier_on_the_curves_eV": {"r²SCAN": "1.3 to 2.3, by where the extension begins"}, "Marcus's_barrier_eV": {"HSE06": 1.71, "DD-r²SCAN": 1.74, "HISS": 1.62, "r²SCAN": "over 2.5"}, "emitted_light_eV": {"HSE06": 2.06, "DD-r²SCAN": 2.21, "HISS": 2.35, "r²SCAN": 2.08}, "its_width_at_0_K_eV": {"HSE06": 0.48, "DD-r²SCAN": 0.49, "HISS": 0.5, "r²SCAN": 0.38}, "doubts_on_the_cross_section": "In HSE06 the capture releases over three times its relaxation energy, where one vibration gives far too little, and other routes usually take over. The coupling along the line is very weak, as it is where symmetry forbids it, so other vibrations, or a band just past the edge, may carry the capture. An attractive centre often captures much faster through its hydrogen-like states.", "direct_multiphonon_cross_section_at_300_K_cm²": {"HSE06": "under 1e-24", "DD-r²SCAN": "under 1e-24", "HISS": "under 1e-24"}, "in_HSE06": {"coupling_eV_per_u½Å": 0.0024, "coupling_taken_at": "F_N–Li_Ga(+1)", "Sommerfeld_factor_at_300_K": 7.4}}, "hole_capture": {"reaction": "F_N–Li_Ga(0) + h⁺ → F_N–Li_Ga(+1)", "centre": "neutral", "energy_released_eV": {"HSE06": 0.32, "DD-r²SCAN": 0.61, "HISS": 0.73, "r²SCAN": -0.06}, "barrier_rests_on_an_extended_curve_in": "HSE06, DD-r²SCAN and r²SCAN", "barrier_on_the_curves_eV": {"HSE06": 0.04, "DD-r²SCAN": 0.0, "HISS": 0.0}, "Marcus's_barrier_eV": {"HSE06": 0.05, "DD-r²SCAN": 0.01, "HISS": 0.01, "r²SCAN": 0.11}, "absorbed_light_that_frees_the_carrier_eV": {"HSE06": 1.16, "DD-r²SCAN": 1.48, "HISS": 1.71, "r²SCAN": 0.28}, "direct_multiphonon_cross_section_at_300_K_cm²": {"HSE06": 9.4e-16, "DD-r²SCAN": 3.1e-15, "HISS": 2.9e-15, "r²SCAN": 1.1e-17}, "its_range_among_the_hybrids_in_decades": 0.5, "in_HSE06": {"coupling_eV_per_u½Å": 0.016, "coupling_taken_at": "F_N–Li_Ga(+1)", "Sommerfeld_factor_at_300_K": 1.0, "coefficient_at_300_K_cm³_per_s": 9.5e-09, "cross_section_cm²": {"150 K": 1.2e-15, "450 K": 8.2e-16}, "its_activation_energy_near_300_K_eV": -0.01}}, "agreement_between_methods": {"the_level_lies": {"in the gap's lower half": "HSE06, DD-r²SCAN and HISS", "outside the gap": "r²SCAN"}, "the_lower_barrier_on_the_curves_is": {"the hole's": "HSE06, DD-r²SCAN and HISS"}, "the_electron's_capture_is": {"inverted": "HSE06, DD-r²SCAN, HISS and r²SCAN"}, "the_hole's_capture_is": {"not inverted": "HSE06, DD-r²SCAN, HISS and r²SCAN"}, "range_of_λ_among_the_hybrids_as_percent_of_its_mean": 25}, "atoms_in_HSE06": {"orbital_that_takes_the_carrier": "By Löwdin's projections at x = 0.5 and one k-point, which can make like atoms differ, it has 60% on N3 (mostly p), 5% on N4 (mostly p), 5% on N6 (mostly p) and 5% on N5 (mostly p), and 6% on the half of the atoms that is furthest from the defect.", "bonds_and_near_distances_that_change_most_Å_from_+1_to_0": ["N3–Li1 2.374 → 1.977", "F1–Li1 2.063 → 2.285", "Ga3–F1 2.260 → 2.181", "N3–Ga4 1.937 → 1.873", "N3–Ga6 1.947 → 1.891", "Ga5–N3 1.948 → 1.892"], "columns": "atom | place at x = 0, in Å from the defect's middle | move to x = 1, in Å | moments at x = 0 and 1, in μB | Bader charges likewise", "nearest_atoms": ["F1 | 0.00 1.01 -0.22 | 0.00 0.05 -0.05 | 0.00 0.00 | -0.85 -0.84", "Li1 | 0.00 -1.01 0.22 | 0.00 -0.10 0.24 | 0.02 0.00 | 0.88 0.87", "N1 | -1.65 -1.87 -0.23 | -0.01 -0.01 -0.02 | 0.02 0.00 | -1.74 -1.74", "N2 | 1.65 -1.87 -0.23 | 0.01 -0.01 -0.02 | 0.02 0.00 | -1.74 -1.74", "Ga1 | 1.78 1.93 0.47 | -0.01 -0.01 0.01 | 0.00 0.00 | 1.71 1.71", "Ga2 | -1.78 1.93 0.47 | 0.01 -0.01 0.01 | 0.00 0.00 | 1.71 1.71", "Ga3 | 0.00 0.89 -2.48 | 0.00 -0.01 0.03 | 0.00 0.00 | 1.69 1.71", "N3 | 0.00 -0.94 2.59 | 0.00 0.01 -0.16 | 0.69 0.00 | -1.29 -1.74", "Ga4 | 0.00 0.95 3.02 | 0.00 -0.10 -0.02 | 0.02 0.00 | 1.70 1.69", "Ga5 | 1.65 -1.89 3.00 | -0.09 0.05 -0.02 | 0.02 0.00 | 1.70 1.69", "Ga6 | -1.65 -1.89 3.00 | 0.09 0.05 -0.02 | 0.02 0.00 | 1.70 1.69", "N4 | 1.59 -1.86 4.96 | 0.00 0.00 0.01 | 0.04 0.00 | -1.67 -1.69", "N5 | -1.60 -1.86 4.96 | 0.00 0.00 0.01 | 0.04 0.00 | -1.67 -1.69", "N6 | 0.00 0.91 4.96 | 0.00 0.01 0.01 | 0.04 0.00 | -1.67 -1.69"]}, "curves_in_HSE06": {"columns": "x | Q in u½Å | the cell's energy in eV above its own minimum, of F_N–Li_Ga(+1) | of F_N–Li_Ga(0). Brackets mark a point that the curve leaves out, as one charge's electrons are changing their state there or before it, and a dash one that wasn't obtained.", "points": ["-2.24 | -4.20 | 2.596 | 5.782", "-1.64 | -3.09 | 1.400 | 4.044", "-1.08 | -2.03 | 0.604 | 2.639", "-0.54 | -1.01 | 0.148 | 1.526", "0.00 | 0.00 | 0.000 | 0.691", "0.25 | 0.47 | 0.030 | 0.404", "0.50 | 0.94 | 0.116 | 0.187", "0.75 | 1.41 | 0.243 | 0.049", "1.00 | 1.88 | (0.350) | 0.000", "1.43 | 2.68 | (0.510) | 0.168", "1.79 | 3.37 | (0.964) | 0.642", "2.12 | 3.99 | (1.748) | 1.450", "2.43 | 4.58 | (2.933) | 2.660"]}, "host_crystal": {"primitive_cell_Å": ["3.1839 0.0000 0.0000", "-1.5920 2.7574 0.0000", "0.0000 0.0000 5.1846"], "supercell_matrix": [[3, -1, 1], [-2, -3, 2], [1, -2, -2]], "nearest_image_Å": 12.6, "means_over_directions_in_r²SCAN": {"optical_permittivity": 5.43, "static_permittivity": 9.95, "mean_longitudinal_optical_phonon_meV": 91}, "masses_of_one_band_and_valley_in_HSE06": {"electron": {"density_of_states": 0.2, "harmonic_mean": 0.2}, "hole": {"density_of_states": 1.4, "harmonic_mean": 0.51}}}, "notes_on_the_results": {"notes_with_values_in_HSE06_unless_they_name_another_method": ["In r²SCAN the level lies outside the gap, so one of the two charges would give up its carrier to a band."]}, "run_times": ["HSE06 relaxation and search for lower electronic states in our DFT code, 3 runs (156 atoms): 24 to 34 s each on one H100.", "HSE06 in our DFT code: both charges' relaxations, the points of both curves, and the searches for lower electronic states (156 atoms): 190 s on one H100.", "HSE06 relaxation of the perfect supercell, and band edges in the primitive cell, in our DFT code (156 atoms): 16 s on one H200.", "HSE06 electron–phonon couplings with the band edges in our DFT code (156 atoms): 142 s on one H100.", "DD-r²SCAN in our DFT code: both charges' relaxations, the points of both curves, and the searches for lower electronic states (156 atoms): 253 s on one H100.", "DD-r²SCAN relaxation of the perfect supercell, and band edges in the primitive cell, in our DFT code (156 atoms): 23 s on one H200.", "HISS in our DFT code: both charges' relaxations, the points of both curves, and the searches for lower electronic states (156 atoms): 336 s on one H100.", "HISS relaxation of the perfect supercell, and band edges in the primitive cell, in our DFT code (156 atoms): 27 s on one H200.", "r²SCAN in our DFT code: both charges' relaxations, the points of both curves, and the searches for lower electronic states (156 atoms): 1,171 s on 32 vCPUs (AMD EPYC 9755).", "r²SCAN relaxation of the perfect supercell, and band edges in the primitive cell, in our DFT code (156 atoms): 24 s on 32 vCPUs (AMD EPYC)."]}